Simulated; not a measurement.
{"formula": "RbBeP", "space_group": "Pnma", "property": "electric field gradients and quadrupole couplings", "method": {"name": "r²SCAN+rVV10", "program": "dft", "known_error": "In our tests on 74 crystals, 83 quadrupole couplings of various elements lay typically 10% from the measured ones, and within 25% four times in five, though small ones can be far off."}, "notes": ["The gradients are for atoms at rest. Vzz is the tensor's principal value of largest size. A coupling is the size of eQVzz/h, for the isotope's tabulated quadrupole moment Q (Stone, IAEA, INDC(NDS)-0833, 2021).", "The remaining notes are on the crystal's structure and ground state.", "The gap in r²SCAN+rVV10 is typically 20 to 30% too narrow, by our tests."], "structure": {"cell": {"a": 6.196, "b": 3.727, "c": 12.577}, "sites": [["Rb", "4c", 0.0936, 0.25, 0.1611], ["Be", "4c", 0.0626, 0.25, 0.4654], ["P", "4c", 0.3655, 0.25, 0.8939]], "relaxed_in": "r²SCAN+rVV10", "starting_structure": "a calculated one from the Open Quantum Materials Database"}, "values": {"sites": {"Rb": {"Vzz_1e21_V_per_m2": 3.07, "asymmetry": 0.45, "Vzz_axis": "along b", "isotope": "87Rb", "quadrupole_coupling_size_MHz": 9.9, "highest_NQR_line_MHz": 5.12}, "Be": {"Vzz_1e21_V_per_m2": 0.9, "asymmetry": 0.22, "isotope": "9Be", "quadrupole_coupling_size_MHz": 1.15, "highest_NQR_line_MHz": 0.577}, "P": {"Vzz_1e21_V_per_m2": 2.14, "asymmetry": 0.13}}}, "ground_state": {"method": "r²SCAN+rVV10", "program": "dft", "energy_above_hull_meV_per_atom": 0, "magnetic_order": "none"}, "run_times": {"this_property": ["r²SCAN+rVV10 single point with electric field gradients (12 atoms, 150 k-points): 19 s on 4 vCPUs (Intel Xeon)."]}}